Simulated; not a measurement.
{"material": "amorphous Al₀.₈Si₀.₂O₀.₉₇N₀.₄₂ on GaN", "family": "amorphous insulators on GaN and silicon carbide", "design": {"channel": "GaN", "host": "Al", "guest": "Si", "share": 0.2, "nitrogen": 0.3}, "what": "one periodic stack of amorphous Al₀.₈Si₀.₂O₀.₉₇N₀.₄₂ and GaN(0001), with two interfaces", "formula": "Al46Ga120H18N146O61Si11", "method": "Quenched from the melt with the learned potential PET-MAD, and partly relaxed in r²SCAN with the channel's inner planes held. The barriers use this stack's line-up, HSE06 edges for the channel, and dielectric-dependent PBE0 edges for the vibrating glass. The channel is two mirrored halves, whose backs are capped with hydrogen and face each other across a gap.", "check_against_measurements": {"summary": "Barriers for holes were compared with 18 photoemission values from three groups, mostly of simple oxides on GaN. A change of insulator within one group's values was 0.63 eV off, against 1.03 eV for predicting no change, but among the metal oxides alone it was hardly better than predicting no change. Barriers for electrons failed the same check (1.6 eV off, no better than no change), and oxynitrides, the interface's own dipole and the other properties are unchecked.", "properties": {"barrier for holes": {"bar": "missed, with an error in a change of 0.63 eV, where 0.5 was allowed and predicting no change gives 1.03", "least_change_taken_as_resolved": "0.65 eV"}}, "failed": {"barrier for electrons": "an error in a change of 1.63 eV, against a bar of 0.50 and 1.60 for predicting no change"}}, "known_limit": "Against 12 measured cases on GaN and SiC, ten of this method's conduction edges were within about 0.8 eV, as often high as low. MgO's was about 3 eV too low, and that of an oxide of Al and Ti 1.5 eV too high. So a change in the barrier for electrons between insulators was no better than predicting none.", "caveats": ["By our own rule, a cell is partly crystallised if its cations' strongest Bragg peak is over half a perfect crystal's. Glassy ones have 0.15 to 0.4 of it, and some lie between.", "The hybrid's gaps of these glasses can miss those of real films by about 2 eV either way. Silica's is 9.9 eV against a measured 8.9 (Afanas'ev and Stesmans, 2000), and MgO's barriers on GaN are 2.3 eV for holes and 0.1 for electrons, against a measured 1.2 and 2.8 (Supardan and colleagues, 2019)."], "against_photoemission": "This very pair wasn't compared. In the check's Al₂O₃ on GaN, the insulator's conduction edge over the channel's valence edge is 0.13 eV above the median of 3 series of measurements (whose values span 0.8 eV), and the barrier for holes is within 0.1 eV of the median of 2 series of measurements (whose values span 0.8 eV). Nitrogen moves the valence edge, and this design may miss by another amount.", "quench_ps": 13.8, "partly_crystallised": false, "strongest_bragg_peak_of_the_cations": 0.353, "barriers_ev": {"electrons": 2.988, "holes": -0.235}, "r2scan_gap_at_one_k_point_ev": 0.209, "largest_force_left_ev_angstrom": 0.031, "structure_from_learned_potential": {"lattice_angstrom": [[9.567, 5.524, 0.0], [-9.567, 5.524, 0.0], [0.0, 0.0, 47.245]], "sites_fractional": [["Ga", 0.0026, 0.5037, 0.5933], ["Ga", 0.1678, 0.8345, 0.5942], ["Ga", 0.0054, 0.0024, 0.5921], ["Ga", 0.1671, 0.3372, 0.5938], ["Ga", 0.3335, 0.6674, 0.5943], ["Ga", 0.3346, 0.1683, 0.5947], ["Ga", 0.5002, 0.5056, 0.5904], ["Ga", 0.6666, 0.8342, 0.593], ["Ga", 0.4985, 0.9992, 0.5933], ["Ga", 0.6659, 0.3338, 0.5948], ["Ga", 0.8392, 0.6689, 0.5927], ["Ga", 0.8333, 0.1673, 0.5927], ["N", 0.1696, 0.6696, 0.5799], ["N", 0.3343, 0.0017, 0.5805], ["N", 0.1703, 0.1719, 0.5796], ["N", 0.3312, 0.5023, 0.579], ["N", 0.5005, 0.8335, 0.58], ["N", 0.5023, 0.337, 0.581], ["N", 0.6713, 0.6707, 0.5804], ["N", 0.834, 0.9987, 0.5805], ["N", 0.6643, 0.1668, 0.5805], ["N", 0.8314, 0.497, 0.5801], ["N", 0.0044, 0.8368, 0.5792], ["N", 0.0001, 0.3349, 0.5798], ["Ga", 0.1672, 0.6672, 0.5388], ["Ga", 0.333, 0.0, 0.539], ["Ga", 0.1677, 0.1679, 0.5387], ["Ga", 0.3318, 0.5001, 0.5382], ["Ga", 0.4995, 0.833, 0.5386], ["Ga", 0.5004, 0.3329, 0.539], ["Ga", 0.668, 0.6677, 0.5385], ["Ga", 0.8336, 0.9998, 0.5387], ["Ga", 0.6662, 0.1669, 0.5389], ["Ga", 0.8329, 0.4989, 0.5388], ["Ga", 0.0012, 0.834, 0.5384], ["Ga", 0.0005, 0.3339, 0.5387], ["N", 0.0, 0.5, 0.5254], ["N", 0.1667, 0.8333, 0.5254], ["N", 0.0, 0.0, 0.5254], ["N", 0.1667, 0.3333, 0.5254], ["N", 0.3333, 0.6667, 0.5254], ["N", 0.3333, 0.1667, 0.5254], ["N", 0.5, 0.5, 0.5254], ["N", 0.6667, 0.8333, 0.5254], ["N", 0.5, 0.0, 0.5254], ["N", 0.6667, 0.3333, 0.5254], ["N", 0.8333, 0.6667, 0.5254], ["N", 0.8333, 0.1667, 0.5254], ["Ga", 0.0, 0.5, 0.4839], ["Ga", 0.1667, 0.8333, 0.4839], ["Ga", 0.0, 0.0, 0.4839], ["Ga", 0.1667, 0.3333, 0.4839], ["Ga", 0.3333, 0.6667, 0.4839], ["Ga", 0.3333, 0.1667, 0.4839], ["Ga", 0.5, 0.5, 0.4839], ["Ga", 0.6667, 0.8333, 0.4839], ["Ga", 0.5, 0.0, 0.4839], ["Ga", 0.6667, 0.3333, 0.4839], ["Ga", 0.8333, 0.6667, 0.4839], ["Ga", 0.8333, 0.1667, 0.4839], ["N", 0.1667, 0.6667, 0.4704], ["N", 0.3333, 1.0, 0.4704], ["N", 0.1667, 0.1667, 0.4704], ["N", 0.3333, 0.5, 0.4704], ["N", 0.5, 0.8333, 0.4704], ["N", 0.5, 0.3333, 0.4704], ["N", 0.6667, 0.6667, 0.4704], ["N", 0.8333, 1.0, 0.4704], ["N", 0.6667, 0.1667, 0.4704], ["N", 0.8333, 0.5, 0.4704], ["N", 0.0, 0.8333, 0.4704], ["N", 1.0, 0.3333, 0.4704], ["Ga", 0.1667, 0.6667, 0.429], ["Ga", 0.3333, 1.0, 0.429], ["Ga", 0.1667, 0.1667, 0.429], ["Ga", 0.3333, 0.5, 0.429], ["Ga", 0.5, 0.8333, 0.429], ["Ga", 0.5, 0.3333, 0.429], ["Ga", 0.6667, 0.6667, 0.429], ["Ga", 0.8333, 1.0, 0.429], ["Ga", 0.6667, 0.1667, 0.429], ["Ga", 0.8333, 0.5, 0.429], ["Ga", 0.0, 0.8333, 0.429], ["Ga", 1.0, 0.3333, 0.429], ["N", 0.0, 0.5, 0.4154], ["N", 0.1667, 0.8333, 0.4154], ["N", 0.0, 0.0, 0.4154], ["N", 0.1667, 0.3333, 0.4154], ["N", 0.3333, 0.6667, 0.4154], ["N", 0.3333, 0.1667, 0.4154], ["N", 0.5, 0.5, 0.4154], ["N", 0.6667, 0.8333, 0.4154], ["N", 0.5, 0.0, 0.4154], ["N", 0.6667, 0.3333, 0.4154], ["N", 0.8333, 0.6667, 0.4154], ["N", 0.8333, 0.1667, 0.4154], ["Ga", 0.0, 0.5, 0.374], ["Ga", 0.1667, 0.8333, 0.374], ["Ga", 0.0, 0.0, 0.374], ["Ga", 0.1667, 0.3333, 0.374], ["Ga", 0.3333, 0.6667, 0.374], ["Ga", 0.3333, 0.1667, 0.374], ["Ga", 0.5, 0.5, 0.374], ["Ga", 0.6667, 0.8333, 0.374], ["Ga", 0.5, 0.0, 0.374], ["Ga", 0.6667, 0.3333, 0.374], ["Ga", 0.8333, 0.6667, 0.374], ["Ga", 0.8333, 0.1667, 0.374], ["N", 0.1667, 0.6667, 0.3604], ["N", 0.3333, 1.0, 0.3604], ["N", 0.1667, 0.1667, 0.3604], ["N", 0.3333, 0.5, 0.3604], ["N", 0.5, 0.8333, 0.3604], ["N", 0.5, 0.3333, 0.3604], ["N", 0.6667, 0.6667, 0.3604], ["N", 0.8333, 1.0, 0.3604], ["N", 0.6667, 0.1667, 0.3604], ["N", 0.8333, 0.5, 0.3604], ["N", 0.0, 0.8333, 0.3604], ["N", 1.0, 0.3333, 0.3604], ["H", 0.3333, 1.0, 0.3388], ["H", 0.1667, 0.1667, 0.3388], ["H", 0.3333, 0.5, 0.3388], ["H", 0.5, 0.8333, 0.3388], ["H", 0.6667, 0.6667, 0.3388], ["H", 0.6667, 0.1667, 0.3388], ["H", 0.8333, 0.5, 0.3388], ["H", 0.0, 0.8333, 0.3388], ["H", 1.0, 0.3333, 0.3388], ["Ga", 0.9955, 0.4942, 0.0021], ["Ga", 0.1678, 0.8296, 0.0009], ["Ga", 0.9986, 0.9949, 0.9994], ["Ga", 0.1608, 0.3271, 0.0011], ["Ga", 0.3287, 0.6584, 0.998], ["Ga", 0.328, 0.1614, 0.0018], ["Ga", 0.497, 0.5001, 0.0031], ["Ga", 0.6658, 0.8239, 0.9975], ["Ga", 0.499, 0.9958, 0.0006], ["Ga", 0.658, 0.3253, 0.0027], ["Ga", 0.8351, 0.6621, 0.003], ["Ga", 0.8276, 0.1639, 0.9979], ["N", 0.1647, 0.6617, 0.0142], ["N", 0.3334, 0.9976, 0.014], ["N", 0.1611, 0.1601, 0.0136], ["N", 0.3287, 0.4965, 0.0143], ["N", 0.4996, 0.8263, 0.0115], ["N", 0.4926, 0.3298, 0.0147], ["N", 0.6679, 0.6638, 0.0144], ["N", 0.8304, 0.9949, 0.011], ["N", 0.6616, 0.1607, 0.0147], ["N", 0.8276, 0.492, 0.0141], ["N", 0.0014, 0.832, 0.0145], ["N", 0.9922, 0.3268, 0.0142], ["Ga", 0.1671, 0.6663, 0.0552], ["Ga", 0.3338, 0.9997, 0.0553], ["Ga", 0.1656, 0.1657, 0.0552], ["Ga", 0.3322, 0.5001, 0.0553], ["Ga", 0.5001, 0.8319, 0.0541], ["Ga", 0.4989, 0.3328, 0.0558], ["Ga", 0.667, 0.6673, 0.0556], ["Ga", 0.8329, 0.9995, 0.0538], ["Ga", 0.6665, 0.1654, 0.0554], ["Ga", 0.8329, 0.4988, 0.0558], ["Ga", 0.0011, 0.8343, 0.0555], ["Ga", 0.9984, 0.3319, 0.0552], ["N", 0.0, 0.5, 0.0685], ["N", 0.1667, 0.8333, 0.0685], ["N", 0.0, 0.0, 0.0685], ["N", 0.1667, 0.3333, 0.0685], ["N", 0.3333, 0.6667, 0.0685], ["N", 0.3333, 0.1667, 0.0685], ["N", 0.5, 0.5, 0.0685], ["N", 0.6667, 0.8333, 0.0685], ["N", 0.5, 0.0, 0.0685], ["N", 0.6667, 0.3333, 0.0685], ["N", 0.8333, 0.6667, 0.0685], ["N", 0.8333, 0.1667, 0.0685], ["Ga", 0.0, 0.5, 0.1099], ["Ga", 0.1667, 0.8333, 0.1099], ["Ga", 0.0, 0.0, 0.1099], ["Ga", 0.1667, 0.3333, 0.1099], ["Ga", 0.3333, 0.6667, 0.1099], ["Ga", 0.3333, 0.1667, 0.1099], ["Ga", 0.5, 0.5, 0.1099], ["Ga", 0.6667, 0.8333, 0.1099], ["Ga", 0.5, 0.0, 0.1099], ["Ga", 0.6667, 0.3333, 0.1099], ["Ga", 0.8333, 0.6667, 0.1099], ["Ga", 0.8333, 0.1667, 0.1099], ["N", 0.1667, 0.6667, 0.1235], ["N", 0.3333, 1.0, 0.1235], ["N", 0.1667, 0.1667, 0.1235], ["N", 0.3333, 0.5, 0.1235], ["N", 0.5, 0.8333, 0.1235], ["N", 0.5, 0.3333, 0.1235], ["N", 0.6667, 0.6667, 0.1235], ["N", 0.8333, 1.0, 0.1235], ["N", 0.6667, 0.1667, 0.1235], ["N", 0.8333, 0.5, 0.1235], ["N", 0.0, 0.8333, 0.1235], ["N", 1.0, 0.3333, 0.1235], ["Ga", 0.1667, 0.6667, 0.1649], ["Ga", 0.3333, 1.0, 0.1649], ["Ga", 0.1667, 0.1667, 0.1649], ["Ga", 0.3333, 0.5, 0.1649], ["Ga", 0.5, 0.8333, 0.1649], ["Ga", 0.5, 0.3333, 0.1649], ["Ga", 0.6667, 0.6667, 0.1649], ["Ga", 0.8333, 1.0, 0.1649], ["Ga", 0.6667, 0.1667, 0.1649], ["Ga", 0.8333, 0.5, 0.1649], ["Ga", 0.0, 0.8333, 0.1649], ["Ga", 1.0, 0.3333, 0.1649], ["N", 0.0, 0.5, 0.1785], ["N", 0.1667, 0.8333, 0.1785], ["N", 0.0, 0.0, 0.1785], ["N", 0.1667, 0.3333, 0.1785], ["N", 0.3333, 0.6667, 0.1785], ["N", 0.3333, 0.1667, 0.1785], ["N", 0.5, 0.5, 0.1785], ["N", 0.6667, 0.8333, 0.1785], ["N", 0.5, 0.0, 0.1785], ["N", 0.6667, 0.3333, 0.1785], ["N", 0.8333, 0.6667, 0.1785], ["N", 0.8333, 0.1667, 0.1785], ["Ga", 0.0, 0.5, 0.2199], ["Ga", 0.1667, 0.8333, 0.2199], ["Ga", 0.0, 0.0, 0.2199], ["Ga", 0.1667, 0.3333, 0.2199], ["Ga", 0.3333, 0.6667, 0.2199], ["Ga", 0.3333, 0.1667, 0.2199], ["Ga", 0.5, 0.5, 0.2199], ["Ga", 0.6667, 0.8333, 0.2199], ["Ga", 0.5, 0.0, 0.2199], ["Ga", 0.6667, 0.3333, 0.2199], ["Ga", 0.8333, 0.6667, 0.2199], ["Ga", 0.8333, 0.1667, 0.2199], ["N", 0.1667, 0.6667, 0.2334], ["N", 0.3333, 1.0, 0.2334], ["N", 0.1667, 0.1667, 0.2334], ["N", 0.3333, 0.5, 0.2334], ["N", 0.5, 0.8333, 0.2334], ["N", 0.5, 0.3333, 0.2334], ["N", 0.6667, 0.6667, 0.2334], ["N", 0.8333, 1.0, 0.2334], ["N", 0.6667, 0.1667, 0.2334], ["N", 0.8333, 0.5, 0.2334], ["N", 0.0, 0.8333, 0.2334], ["N", 1.0, 0.3333, 0.2334], ["H", 0.3333, 1.0, 0.255], ["H", 0.1667, 0.1667, 0.255], ["H", 0.3333, 0.5, 0.255], ["H", 0.5, 0.8333, 0.255], ["H", 0.6667, 0.6667, 0.255], ["H", 0.6667, 0.1667, 0.255], ["H", 0.8333, 0.5, 0.255], ["H", 0.0, 0.8333, 0.255], ["H", 1.0, 0.3333, 0.255], ["O", 0.6849, 0.2172, 0.8556], ["Al", 0.5327, 0.8133, 0.7482], ["Al", 0.5184, 0.668, 0.8344], ["O", 0.317, 0.1653, 0.9605], ["Al", 0.1801, 0.9969, 0.9451], ["Al", 0.6401, 0.1626, 0.9472], ["Al", 0.3441, 0.3508, 0.8608], ["O", 0.9308, 0.1473, 0.7277], ["N", 0.4312, 0.9786, 0.8376], ["N", 0.1532, 0.9978, 0.687], ["N", 0.2035, 0.9747, 0.9089], ["N", 0.9154, 0.2961, 0.8825], ["Al", 0.5069, 0.259, 0.6586], ["O", 0.5245, 0.6426, 0.6787], ["O", 0.4602, 0.4083, 0.7709], ["O", 0.4745, 0.5257, 0.6292], ["Al", 0.3324, 0.3439, 0.6458], ["O", 0.6726, 0.525, 0.8103], ["Al", 0.5986, 0.3396, 0.8944], ["O", 0.0907, 0.4017, 0.8072], ["O", 0.5285, 0.8104, 0.7852], ["Al", 0.8505, 0.8092, 0.9477], ["Al", 0.4809, 0.396, 0.8097], ["Al", 0.826, 0.357, 0.7472], ["N", 0.9389, 0.7517, 0.8165], ["O", 0.3775, 0.8027, 0.9109], ["Al", 0.7921, 0.0865, 0.7525], ["Al", 0.0026, 0.1666, 0.6448], ["Al", 0.0194, 0.6712, 0.9484], ["Si", 0.1663, 0.1545, 0.805], ["O", 0.6806, 0.0536, 0.6833], ["N", 0.0052, 0.5129, 0.634], ["O", 0.1961, 0.2381, 0.8848], ["O", 0.5378, 0.4204, 0.9191], ["O", 0.7677, 0.6947, 0.9168], ["O", 0.5536, 0.2783, 0.8152], ["Al", 0.0351, 0.6647, 0.8254], ["Si", 0.4949, 0.6675, 0.6465], ["O", 0.9355, 0.7863, 0.8736], ["O", 0.1382, 0.2159, 0.7755], ["O", 0.9983, 0.6782, 0.9116], ["N", 0.4453, 0.3701, 0.6751], ["Al", 0.2937, 0.3382, 0.749], ["Al", 0.3399, 0.6295, 0.9211], ["O", 0.686, 0.7772, 0.9589], ["O", 0.6354, 0.7569, 0.7317], ["N", 0.766, 0.6806, 0.7669], ["N", 0.3029, 0.6525, 0.9579], ["N", 0.2854, 0.3179, 0.8213], ["Al", 0.3326, 0.8318, 0.6496], ["O", 0.2065, 0.7758, 0.8098], ["N", 0.1736, 0.5337, 0.6887], ["Al", 0.0369, 0.0679, 0.7105], ["Al", 0.6405, 0.5061, 0.7543], ["Al", 0.8561, 0.1874, 0.6977], ["O", 0.8749, 0.677, 0.63], ["Si", 0.7789, 0.6937, 0.8026], ["Si", 0.7408, 0.1723, 0.889], ["O", 0.2567, 0.0788, 0.7982], ["Si", 0.7931, 0.8198, 0.7461], ["Al", 0.8499, 0.3971, 0.8613], ["Al", 0.2603, 0.5452, 0.7211], ["N", 0.1658, 0.3411, 0.6355], ["Al", 0.5041, 0.1689, 0.8452], ["O", 0.6044, 0.2888, 0.9646], ["Al", 0.1678, 0.5058, 0.6514], ["N", 0.337, 0.1775, 0.6347], ["O", 0.0334, 0.0297, 0.6315], ["N", 0.9295, 0.8841, 0.723], ["O", 0.1888, 0.4279, 0.7503], ["Al", 0.3185, 0.1038, 0.7073], ["O", 0.8699, 0.2548, 0.7707], ["O", 0.3409, 0.6118, 0.8202], ["O", 0.6298, 0.8241, 0.635], ["O", 0.8898, 0.473, 0.8262], ["O", 0.5002, 0.4899, 0.9639], ["O", 0.7364, 0.2282, 0.7221], ["N", 0.1671, 0.8305, 0.6355], ["Al", 0.5915, 0.6019, 0.9332], ["O", 0.1373, 0.3298, 0.9637], ["O", 0.4959, 0.975, 0.6337], ["O", 0.2151, 0.4406, 0.8595], ["O", 0.025, 0.0605, 0.823], ["N", 0.8031, 0.9468, 0.7703], ["O", 0.9736, 0.4886, 0.7336], ["O", 0.006, 0.513, 0.9612], ["Al", 0.3181, 0.7645, 0.8372], ["O", 0.1447, 0.6988, 0.8591], ["Al", 0.5355, 0.8336, 0.893], ["O", 0.2396, 0.1894, 0.7261], ["O", 0.8939, 0.3475, 0.6804], ["O", 0.7212, 0.402, 0.7676], ["Al", 0.1239, 0.8308, 0.8821], ["O", 0.1818, 0.4743, 0.9139], ["O", 0.4796, 0.7791, 0.8567], ["O", 0.9783, 0.1372, 0.6803], ["N", 0.4342, 0.2443, 0.8709], ["O", 0.0056, 0.9647, 0.958], ["O", 0.785, 0.1629, 0.9611], ["N", 0.1788, 0.8358, 0.9603], ["Al", 0.0532, 0.3213, 0.7739], ["Si", 0.227, 0.4429, 0.8249], ["Al", 0.0066, 0.5239, 0.6981], ["N", 0.8311, 0.1614, 0.633], ["O", 0.7077, 0.0211, 0.8172], ["Al", 0.1345, 0.4704, 0.9504], ["N", 0.768, 0.4862, 0.8804], ["O", 0.4897, 0.5059, 0.8461], ["O", 0.5077, 0.6681, 0.9101], ["O", 0.4883, 0.1568, 0.6884], ["Al", 0.3394, 0.839, 0.9465], ["N", 0.6738, 0.0002, 0.8827], ["Si", 0.5064, 0.5042, 0.6981], ["Al", 0.8408, 0.3368, 0.6458], ["O", 0.3585, 0.853, 0.6854], ["O", 0.4896, 0.9924, 0.9598], ["N", 0.1747, 0.9671, 0.8526], ["Si", 0.6897, 0.8927, 0.7978], ["Si", 1.0, 0.6695, 0.6466], ["Si", 0.3026, 0.8361, 0.718], ["N", 0.6938, 0.7693, 0.8194], ["Al", 0.6056, 0.9957, 0.846], ["Al", 0.1723, 0.0071, 0.6489], ["Al", 0.0292, 0.8143, 0.7046], ["Al", 0.9949, 0.9027, 0.8395], ["Al", 0.7302, 0.4041, 0.805], ["O", 0.3825, 0.4821, 0.7206], ["O", 0.6131, 0.9917, 0.7391], ["O", 0.8743, 0.676, 0.9639], ["Al", 0.4749, 0.3253, 0.9512], ["O", 0.669, 0.3159, 0.6365], ["O", 0.3879, 0.0032, 0.7279], ["N", 0.645, 0.2131, 0.9109], ["Si", 0.8524, 0.6466, 0.8936], ["N", 0.9783, 0.6592, 0.6812], ["O", 0.3569, 0.733, 0.7333], ["O", 0.1443, 0.7798, 0.725], ["Al", 0.2502, 0.1031, 0.8814], ["Al", 0.0985, 0.3372, 0.8866], ["Al", 0.2653, 0.9566, 0.8201], ["O", 0.6244, 0.501, 0.7176], ["Al", 0.6625, 0.0051, 0.648], ["Al", 0.5729, 0.082, 0.7111], ["N", 0.3409, 0.6701, 0.6366]]}, "structure_after_r2scan": {"lattice_angstrom": [[9.567, 5.524, 0.0], [-9.567, 5.524, 0.0], [0.0, 0.0, 47.245]], "sites_fractional": [["Ga", 0.0047, 0.5063, 0.5937], ["Ga", 0.1696, 0.8367, 0.5946], ["Ga", 0.007, 0.0042, 0.5926], ["Ga", 0.1691, 0.3392, 0.5942], ["Ga", 0.3353, 0.6695, 0.5945], ["Ga", 0.3365, 0.1706, 0.595], ["Ga", 0.502, 0.5077, 0.5905], ["Ga", 0.6682, 0.8362, 0.5933], ["Ga", 0.5006, 0.0012, 0.5936], ["Ga", 0.6677, 0.3357, 0.5951], ["Ga", 0.841, 0.6708, 0.5929], ["Ga", 0.8355, 0.1699, 0.5931], ["N", 0.1715, 0.6718, 0.58], ["N", 0.3365, 0.0038, 0.5805], ["N", 0.1718, 0.1736, 0.5797], ["N", 0.3329, 0.5043, 0.579], ["N", 0.5023, 0.8354, 0.58], ["N", 0.5045, 0.3393, 0.5809], ["N", 0.6733, 0.6729, 0.5805], ["N", 0.8357, 0.0007, 0.5806], ["N", 0.6661, 0.1688, 0.5806], ["N", 0.8332, 0.4989, 0.5801], ["N", 0.0061, 0.839, 0.5793], ["N", 0.0021, 0.3373, 0.5799], ["Ga", 0.1675, 0.6675, 0.5391], ["Ga", 0.3333, 0.0003, 0.5393], ["Ga", 0.1679, 0.1682, 0.539], ["Ga", 0.3318, 0.5003, 0.5384], ["Ga", 0.4996, 0.8332, 0.5388], ["Ga", 0.5007, 0.3332, 0.5392], ["Ga", 0.6684, 0.6682, 0.5387], ["Ga", 0.8338, 1.0, 0.539], ["Ga", 0.6663, 0.167, 0.5391], ["Ga", 0.8331, 0.4991, 0.5391], ["Ga", 0.0015, 0.8344, 0.5386], ["Ga", 0.0009, 0.3343, 0.539], ["N", 0.0, 0.5, 0.5254], ["N", 0.1667, 0.8333, 0.5254], ["N", 0.0, 0.0, 0.5254], ["N", 0.1667, 0.3333, 0.5254], ["N", 0.3333, 0.6667, 0.5254], ["N", 0.3333, 0.1667, 0.5254], ["N", 0.5, 0.5, 0.5254], ["N", 0.6667, 0.8333, 0.5254], ["N", 0.5, 0.0, 0.5254], ["N", 0.6667, 0.3333, 0.5254], ["N", 0.8333, 0.6667, 0.5254], ["N", 0.8333, 0.1667, 0.5254], ["Ga", 0.0, 0.5, 0.4839], ["Ga", 0.1667, 0.8333, 0.4839], ["Ga", 0.0, 0.0, 0.4839], ["Ga", 0.1667, 0.3333, 0.4839], ["Ga", 0.3333, 0.6667, 0.4839], ["Ga", 0.3333, 0.1667, 0.4839], ["Ga", 0.5, 0.5, 0.4839], ["Ga", 0.6667, 0.8333, 0.4839], ["Ga", 0.5, 0.0, 0.4839], ["Ga", 0.6667, 0.3333, 0.4839], ["Ga", 0.8333, 0.6667, 0.4839], ["Ga", 0.8333, 0.1667, 0.4839], ["N", 0.1667, 0.6667, 0.4704], ["N", 0.3333, 1.0, 0.4704], ["N", 0.1667, 0.1667, 0.4704], ["N", 0.3333, 0.5, 0.4704], ["N", 0.5, 0.8333, 0.4704], ["N", 0.5, 0.3333, 0.4704], ["N", 0.6667, 0.6667, 0.4704], ["N", 0.8333, 1.0, 0.4704], ["N", 0.6667, 0.1667, 0.4704], ["N", 0.8333, 0.5, 0.4704], ["N", 0.0, 0.8333, 0.4704], ["N", 1.0, 0.3333, 0.4704], ["Ga", 0.1667, 0.6667, 0.429], ["Ga", 0.3333, 1.0, 0.429], ["Ga", 0.1667, 0.1667, 0.429], ["Ga", 0.3333, 0.5, 0.429], ["Ga", 0.5, 0.8333, 0.429], ["Ga", 0.5, 0.3333, 0.429], ["Ga", 0.6667, 0.6667, 0.429], ["Ga", 0.8333, 1.0, 0.429], ["Ga", 0.6667, 0.1667, 0.429], ["Ga", 0.8333, 0.5, 0.429], ["Ga", 0.0, 0.8333, 0.429], ["Ga", 1.0, 0.3333, 0.429], ["N", 0.0, 0.5, 0.4154], ["N", 0.1667, 0.8333, 0.4154], ["N", 0.0, 0.0, 0.4154], ["N", 0.1667, 0.3333, 0.4154], ["N", 0.3333, 0.6667, 0.4154], ["N", 0.3333, 0.1667, 0.4154], ["N", 0.5, 0.5, 0.4154], ["N", 0.6667, 0.8333, 0.4154], ["N", 0.5, 0.0, 0.4154], ["N", 0.6667, 0.3333, 0.4154], ["N", 0.8333, 0.6667, 0.4154], ["N", 0.8333, 0.1667, 0.4154], ["Ga", 0.0, 0.5, 0.374], ["Ga", 0.1667, 0.8333, 0.374], ["Ga", 0.0, 0.0, 0.374], ["Ga", 0.1667, 0.3333, 0.374], ["Ga", 0.3333, 0.6667, 0.374], ["Ga", 0.3333, 0.1667, 0.374], ["Ga", 0.5, 0.5, 0.374], ["Ga", 0.6667, 0.8333, 0.374], ["Ga", 0.5, 0.0, 0.374], ["Ga", 0.6667, 0.3333, 0.374], ["Ga", 0.8333, 0.6667, 0.374], ["Ga", 0.8333, 0.1667, 0.374], ["N", 0.1667, 0.6667, 0.3604], ["N", 0.3333, 1.0, 0.3604], ["N", 0.1667, 0.1667, 0.3604], ["N", 0.3333, 0.5, 0.3604], ["N", 0.5, 0.8333, 0.3604], ["N", 0.5, 0.3333, 0.3604], ["N", 0.6667, 0.6667, 0.3604], ["N", 0.8333, 1.0, 0.3604], ["N", 0.6667, 0.1667, 0.3604], ["N", 0.8333, 0.5, 0.3604], ["N", 0.0, 0.8333, 0.3604], ["N", 1.0, 0.3333, 0.3604], ["H", 0.3333, 1.0, 0.3388], ["H", 0.1667, 0.1667, 0.3388], ["H", 0.3333, 0.5, 0.3388], ["H", 0.5, 0.8333, 0.3388], ["H", 0.6667, 0.6667, 0.3388], ["H", 0.6667, 0.1667, 0.3388], ["H", 0.8333, 0.5, 0.3388], ["H", 0.0, 0.8333, 0.3388], ["H", 1.0, 0.3333, 0.3388], ["Ga", 0.9962, 0.4951, 0.0017], ["Ga", 0.1681, 0.8308, 0.0006], ["Ga", 0.9993, 0.9961, 0.9991], ["Ga", 0.1616, 0.3286, 0.0009], ["Ga", 0.3288, 0.6603, 0.9975], ["Ga", 0.3294, 0.163, 0.0014], ["Ga", 0.4981, 0.5015, 0.0026], ["Ga", 0.6669, 0.8254, 0.9973], ["Ga", 0.4998, 0.9973, 0.0002], ["Ga", 0.6586, 0.3261, 0.0024], ["Ga", 0.8356, 0.6634, 0.0028], ["Ga", 0.8283, 0.1651, 0.998], ["N", 0.1651, 0.6628, 0.0142], ["N", 0.3341, 0.9989, 0.014], ["N", 0.1621, 0.1613, 0.0135], ["N", 0.3302, 0.4984, 0.014], ["N", 0.5003, 0.8276, 0.0114], ["N", 0.4935, 0.3312, 0.0147], ["N", 0.6686, 0.6646, 0.0144], ["N", 0.8316, 0.9962, 0.0112], ["N", 0.6618, 0.1617, 0.0148], ["N", 0.8284, 0.4931, 0.014], ["N", 0.0018, 0.8332, 0.0145], ["N", 0.9931, 0.3282, 0.0143], ["Ga", 0.1672, 0.6665, 0.055], ["Ga", 0.3338, 0.9999, 0.0551], ["Ga", 0.1656, 0.1658, 0.055], ["Ga", 0.3324, 0.5005, 0.055], ["Ga", 0.5001, 0.832, 0.0538], ["Ga", 0.4989, 0.333, 0.0556], ["Ga", 0.667, 0.6672, 0.0554], ["Ga", 0.833, 0.9996, 0.0536], ["Ga", 0.6663, 0.1655, 0.0553], ["Ga", 0.833, 0.499, 0.0555], ["Ga", 0.0012, 0.8344, 0.0553], ["Ga", 0.9984, 0.3322, 0.055], ["N", 0.0, 0.5, 0.0685], ["N", 0.1667, 0.8333, 0.0685], ["N", 0.0, 0.0, 0.0685], ["N", 0.1667, 0.3333, 0.0685], ["N", 0.3333, 0.6667, 0.0685], ["N", 0.3333, 0.1667, 0.0685], ["N", 0.5, 0.5, 0.0685], ["N", 0.6667, 0.8333, 0.0685], ["N", 0.5, 0.0, 0.0685], ["N", 0.6667, 0.3333, 0.0685], ["N", 0.8333, 0.6667, 0.0685], ["N", 0.8333, 0.1667, 0.0685], ["Ga", 0.0, 0.5, 0.1099], ["Ga", 0.1667, 0.8333, 0.1099], ["Ga", 0.0, 0.0, 0.1099], ["Ga", 0.1667, 0.3333, 0.1099], ["Ga", 0.3333, 0.6667, 0.1099], ["Ga", 0.3333, 0.1667, 0.1099], ["Ga", 0.5, 0.5, 0.1099], ["Ga", 0.6667, 0.8333, 0.1099], ["Ga", 0.5, 0.0, 0.1099], ["Ga", 0.6667, 0.3333, 0.1099], ["Ga", 0.8333, 0.6667, 0.1099], ["Ga", 0.8333, 0.1667, 0.1099], ["N", 0.1667, 0.6667, 0.1235], ["N", 0.3333, 1.0, 0.1235], ["N", 0.1667, 0.1667, 0.1235], ["N", 0.3333, 0.5, 0.1235], ["N", 0.5, 0.8333, 0.1235], ["N", 0.5, 0.3333, 0.1235], ["N", 0.6667, 0.6667, 0.1235], ["N", 0.8333, 1.0, 0.1235], ["N", 0.6667, 0.1667, 0.1235], ["N", 0.8333, 0.5, 0.1235], ["N", 0.0, 0.8333, 0.1235], ["N", 1.0, 0.3333, 0.1235], ["Ga", 0.1667, 0.6667, 0.1649], ["Ga", 0.3333, 1.0, 0.1649], ["Ga", 0.1667, 0.1667, 0.1649], ["Ga", 0.3333, 0.5, 0.1649], ["Ga", 0.5, 0.8333, 0.1649], ["Ga", 0.5, 0.3333, 0.1649], ["Ga", 0.6667, 0.6667, 0.1649], ["Ga", 0.8333, 1.0, 0.1649], ["Ga", 0.6667, 0.1667, 0.1649], ["Ga", 0.8333, 0.5, 0.1649], ["Ga", 0.0, 0.8333, 0.1649], ["Ga", 1.0, 0.3333, 0.1649], ["N", 0.0, 0.5, 0.1785], ["N", 0.1667, 0.8333, 0.1785], ["N", 0.0, 0.0, 0.1785], ["N", 0.1667, 0.3333, 0.1785], ["N", 0.3333, 0.6667, 0.1785], ["N", 0.3333, 0.1667, 0.1785], ["N", 0.5, 0.5, 0.1785], ["N", 0.6667, 0.8333, 0.1785], ["N", 0.5, 0.0, 0.1785], ["N", 0.6667, 0.3333, 0.1785], ["N", 0.8333, 0.6667, 0.1785], ["N", 0.8333, 0.1667, 0.1785], ["Ga", 0.0, 0.5, 0.2199], ["Ga", 0.1667, 0.8333, 0.2199], ["Ga", 0.0, 0.0, 0.2199], ["Ga", 0.1667, 0.3333, 0.2199], ["Ga", 0.3333, 0.6667, 0.2199], ["Ga", 0.3333, 0.1667, 0.2199], ["Ga", 0.5, 0.5, 0.2199], ["Ga", 0.6667, 0.8333, 0.2199], ["Ga", 0.5, 0.0, 0.2199], ["Ga", 0.6667, 0.3333, 0.2199], ["Ga", 0.8333, 0.6667, 0.2199], ["Ga", 0.8333, 0.1667, 0.2199], ["N", 0.1667, 0.6667, 0.2334], ["N", 0.3333, 1.0, 0.2334], ["N", 0.1667, 0.1667, 0.2334], ["N", 0.3333, 0.5, 0.2334], ["N", 0.5, 0.8333, 0.2334], ["N", 0.5, 0.3333, 0.2334], ["N", 0.6667, 0.6667, 0.2334], ["N", 0.8333, 1.0, 0.2334], ["N", 0.6667, 0.1667, 0.2334], ["N", 0.8333, 0.5, 0.2334], ["N", 0.0, 0.8333, 0.2334], ["N", 1.0, 0.3333, 0.2334], ["H", 0.3333, 1.0, 0.255], ["H", 0.1667, 0.1667, 0.255], ["H", 0.3333, 0.5, 0.255], ["H", 0.5, 0.8333, 0.255], ["H", 0.6667, 0.6667, 0.255], ["H", 0.6667, 0.1667, 0.255], ["H", 0.8333, 0.5, 0.255], ["H", 0.0, 0.8333, 0.255], ["H", 1.0, 0.3333, 0.255], ["O", 0.6878, 0.2228, 0.8559], ["Al", 0.5409, 0.8229, 0.748], ["Al", 0.5231, 0.6734, 0.8345], ["O", 0.3184, 0.1678, 0.9606], ["Al", 0.1814, 0.9997, 0.9445], ["Al", 0.6424, 0.165, 0.9468], ["Al", 0.3489, 0.3558, 0.8607], ["O", 0.9367, 0.1561, 0.7283], ["N", 0.4331, 0.9825, 0.8375], ["N", 0.1593, 0.0039, 0.6873], ["N", 0.2081, 0.9781, 0.9087], ["N", 0.9185, 0.3002, 0.8821], ["Al", 0.5111, 0.2652, 0.6591], ["O", 0.5279, 0.6479, 0.6784], ["O", 0.4633, 0.4148, 0.7707], ["O", 0.4771, 0.5311, 0.6289], ["Al", 0.336, 0.3488, 0.6461], ["O", 0.6745, 0.5309, 0.8101], ["Al", 0.6023, 0.3423, 0.8935], ["O", 0.0961, 0.4094, 0.8071], ["O", 0.5332, 0.8143, 0.7848], ["Al", 0.8514, 0.8098, 0.9473], ["Al", 0.4841, 0.401, 0.8093], ["Al", 0.8293, 0.3647, 0.7475], ["N", 0.9422, 0.7568, 0.8166], ["O", 0.3813, 0.8068, 0.9107], ["Al", 0.7986, 0.094, 0.7533], ["Al", 0.0063, 0.1709, 0.6455], ["Al", 0.0205, 0.6725, 0.9481], ["Si", 0.1701, 0.1612, 0.805], ["O", 0.6859, 0.0612, 0.6836], ["N", 0.0086, 0.5175, 0.6342], ["O", 0.1997, 0.2436, 0.8846], ["O", 0.54, 0.4213, 0.9186], ["O", 0.7689, 0.6958, 0.9169], ["O", 0.5565, 0.2835, 0.8151], ["Al", 0.0382, 0.67, 0.825], ["Si", 0.4976, 0.672, 0.6465], ["O", 0.9375, 0.7925, 0.874], ["O", 0.1431, 0.2241, 0.7755], ["O", 0.9998, 0.6816, 0.9116], ["N", 0.4508, 0.3772, 0.675], ["Al", 0.298, 0.3455, 0.7491], ["Al", 0.3418, 0.6334, 0.9206], ["O", 0.6894, 0.7807, 0.9594], ["O", 0.644, 0.7696, 0.7306], ["N", 0.7684, 0.688, 0.767], ["N", 0.303, 0.6556, 0.9575], ["N", 0.2901, 0.3249, 0.8213], ["Al", 0.3358, 0.8368, 0.6499], ["O", 0.2096, 0.7806, 0.8097], ["N", 0.1792, 0.5425, 0.6891], ["Al", 0.0431, 0.0756, 0.7112], ["Al", 0.6444, 0.5136, 0.7545], ["Al", 0.8612, 0.1948, 0.6985], ["O", 0.8781, 0.6804, 0.6301], ["Si", 0.7826, 0.7004, 0.8027], ["Si", 0.7441, 0.1769, 0.8884], ["O", 0.2603, 0.0852, 0.7982], ["Si", 0.7991, 0.8279, 0.7461], ["Al", 0.8548, 0.4023, 0.8609], ["Al", 0.2676, 0.5543, 0.7214], ["N", 0.1689, 0.3458, 0.6358], ["Al", 0.5072, 0.1725, 0.8447], ["O", 0.605, 0.2899, 0.9646], ["Al", 0.1707, 0.5107, 0.6521], ["N", 0.3409, 0.1822, 0.635], ["O", 0.0367, 0.0341, 0.6317], ["N", 0.9368, 0.8925, 0.7233], ["O", 0.1948, 0.4367, 0.7503], ["Al", 0.3229, 0.1097, 0.7077], ["O", 0.8751, 0.2637, 0.7709], ["O", 0.3463, 0.6184, 0.8202], ["O", 0.633, 0.8286, 0.6349], ["O", 0.8933, 0.478, 0.8258], ["O", 0.5029, 0.4911, 0.9635], ["O", 0.7418, 0.2384, 0.7218], ["N", 0.1702, 0.835, 0.6356], ["Al", 0.5921, 0.6001, 0.9321], ["O", 0.1397, 0.3332, 0.9637], ["O", 0.5001, 0.9794, 0.6337], ["O", 0.2171, 0.4477, 0.8592], ["O", 0.0288, 0.0672, 0.8229], ["N", 0.8086, 0.9535, 0.7707], ["O", 0.9766, 0.4972, 0.734], ["O", 0.008, 0.5151, 0.9613], ["Al", 0.3217, 0.7705, 0.8367], ["O", 0.1466, 0.7034, 0.859], ["Al", 0.5392, 0.8382, 0.8926], ["O", 0.2446, 0.1968, 0.7262], ["O", 0.9013, 0.3544, 0.6805], ["O", 0.7238, 0.4086, 0.7677], ["Al", 0.1263, 0.8358, 0.8814], ["O", 0.1847, 0.4773, 0.9137], ["O", 0.4835, 0.7856, 0.8565], ["O", 0.9837, 0.1439, 0.6809], ["N", 0.437, 0.2475, 0.8706], ["O", 0.0065, 0.9658, 0.9582], ["O", 0.7863, 0.1662, 0.9615], ["N", 0.1797, 0.8381, 0.9602], ["Al", 0.0588, 0.3302, 0.7738], ["Si", 0.2324, 0.4502, 0.8248], ["Al", 0.0124, 0.5328, 0.6987], ["N", 0.835, 0.1662, 0.6333], ["O", 0.709, 0.0264, 0.817], ["Al", 0.1361, 0.4724, 0.9498], ["N", 0.7712, 0.4901, 0.8799], ["O", 0.4934, 0.5126, 0.8472], ["O", 0.5099, 0.6711, 0.9101], ["O", 0.494, 0.1645, 0.6888], ["Al", 0.3407, 0.8439, 0.9456], ["N", 0.6779, 0.0046, 0.8827], ["Si", 0.5112, 0.5104, 0.6982], ["Al", 0.8446, 0.3421, 0.6464], ["O", 0.3666, 0.8623, 0.6854], ["O", 0.4915, 0.9945, 0.9599], ["N", 0.1764, 0.9717, 0.8524], ["Si", 0.6938, 0.8981, 0.7978], ["Si", 0.0027, 0.6741, 0.6471], ["Si", 0.3092, 0.8432, 0.718], ["N", 0.6988, 0.7764, 0.8199], ["Al", 0.606, 0.9965, 0.8459], ["Al", 0.176, 0.0116, 0.6495], ["Al", 0.0346, 0.8218, 0.705], ["Al", 0.9968, 0.9085, 0.8392], ["Al", 0.7326, 0.4104, 0.8051], ["O", 0.3874, 0.4886, 0.7205], ["O", 0.6201, 0.0022, 0.7396], ["O", 0.8765, 0.678, 0.964], ["Al", 0.4768, 0.326, 0.9504], ["O", 0.6726, 0.3198, 0.6364], ["O", 0.3933, 0.0103, 0.728], ["N", 0.6484, 0.217, 0.9109], ["Si", 0.8555, 0.6504, 0.8931], ["N", 0.9798, 0.6646, 0.6815], ["O", 0.3648, 0.7418, 0.733], ["O", 0.1505, 0.7856, 0.7247], ["Al", 0.2533, 0.1071, 0.881], ["Al", 0.101, 0.341, 0.8857], ["Al", 0.2674, 0.9611, 0.8199], ["O", 0.6295, 0.508, 0.7177], ["Al", 0.6665, 0.0103, 0.6486], ["Al", 0.5791, 0.0907, 0.7116], ["N", 0.3437, 0.6746, 0.6365]]}, "definitions": "The barrier for holes is the channel's valence edge less the insulator's, and that for electrons is the insulator's conduction edge less the channel's. By our own rule, the glass's valence edge passes over one filled level for every 20 anions, which in oxides usually puts it 0.2 to 0.7 eV under the highest, and with nitrogen can put it further. Its conduction edge passes over up to as many empty levels that are spread over fewer than ten atoms.", "run_times": ["r²SCAN and HSE06 on the channel's crystal (4 atoms): 11 s on 16 vCPUs (Intel Xeon).", "melt, quench and vibrations of the glass with PET-MAD, 6 runs (127 atoms): 1,505 to 2,962 s each on 4 vCPUs (AMD EPYC, Intel Xeon).", "r²SCAN relaxation of the glass in the DFT code, 6 runs (127 atoms): 155 to 329 s each on 16 vCPUs (Intel Xeon).", "levels of the glass in the DFT code, once with HSE06 and twice with dielectric-dependent PBE0, 6 runs (127 atoms): 204 to 456 s each on 16 vCPUs (Intel Xeon).", "melt and quench of the insulator on the channel with PET-MAD, 10 runs (312 atoms): 1,148 to 1,841 s each on 16 vCPUs (AMD EPYC).", "r²SCAN relaxation of the stack in the DFT code, 10 runs (402 atoms): 343 to 545 s each on 16 vCPUs (AMD EPYC, Intel Xeon)."]}